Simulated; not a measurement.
{"formula": "SrAu2Zn9", "space_group": "I4_1/amd", "property": "Mössbauer parameters", "of": {"nucleus": "197Au"}, "method": {"name": "r²SCAN", "program": "dft", "known_error": "Those of linear gold(I) were 11 to 38% too small, and those of square-planar gold(III) up to 1.9 mm/s off, most of all where the measured one is near zero."}, "notes": ["Spin–orbit coupling is left out, which can move the gradients at and beside Au. In our tests it moved some heavy elements' by next to nothing, and Bi's in Bi₂Se₃ by over half.", "The line was fitted to shifts from −1.47 to +2.45 mm/s, so one outside that range may be further off."], "values": {"sites": {"Au": {"isomer_shift_mm_per_s": null, "quadrupole_splitting_mm_per_s": 1.53, "Vzz_1e21_V_per_m2": 14.2, "asymmetry": 0.24, "Vzz_axis": "towards a neighbouring Zn"}}}, "structure": {"origin_choice": 2, "cell": {"a": 10.757, "c": 6.929}, "sites": [["Sr", "4a", 0, 0.75, 0.125], ["Au", "8d", 0, 0, 0.5], ["Zn", "4b", 0, 0.25, 0.375], ["Zn", "32i", 0.123, 0.0404, 0.1781]], "relaxed_in": "r²SCAN", "starting_structure": "a calculated one from the Alexandria database"}, "ground_state": {"method": "r²SCAN", "program": "dft", "energy_above_hull_meV_per_atom": 13, "magnetic_order": "none"}, "notes_on_the_results": {"notes": ["The parameters are for atoms at rest. Velocities are for the γ ray of 77.3 keV. The splitting has the sign of eQVzz, for the ground level's tabulated quadrupole moment Q of +547 mb (Stone, IAEA, INDC(NDS)-0833, 2021).", "At Au the isomer shift comes out as +3.25 mm/s.", "By Löwdin's projections in the DFT code, Au's d orbitals hold 9.75 electrons, and dxy + dx²−y² − (dxz + dyz)/2 − dz² is −0.02, with z along the axis of Vzz. These counts move charge from anions to cations, so they compare only between sites with like neighbours, and to about 0.03 electron. A positive imbalance makes Vzz more positive, but uneven p orbitals, which aren't counted, often outweigh it.", "The isomer shift is against a source in Pt, from the density at the nucleus by a straight line that is fitted to the measured shifts of 12 sites. It misses those by nearly a fifth of their range, so the shift isn't given as a value."]}, "run_times": {"this_property": ["r²SCAN single point with electric field gradients (24 atoms, 500 k-points): 2.2 min on 4 vCPUs (Intel Xeon).", "r²SCAN single point with electric field gradients on a coarser k-mesh as a check (24 atoms, 256 k-points): 45 s on 4 vCPUs (Intel Xeon).", "r²SCAN single point (24 atoms, 256 k-points): 40 s on 16 vCPUs (Intel Xeon).", "Together these used 23 vCPU-minutes."]}}